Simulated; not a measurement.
{"material": "amorphous Fe₆₇B₁₅Mo₁₀Al₈", "nominal_atomic_percent": {"Al": 8.0, "B": 15.0, "Fe": 67.0, "Mo": 10.0}, "how_its_cells_were_made": "The learned potential PET-OMat-S 1.0 cooled 4 melts of about 100 atoms (starting temperature 2800 to 3100 K) at 78 to 86 K/ps, with its pressure corrected to DFT's, to 45% of their starting temperature, and then to 300 K in a few ps. VASP, in r²SCAN at one k-point, with collinear spin from a ferromagnetic start, then relaxed each glass's atoms and volume at 0 K. So fast a quench leaves more disorder than a real glass has, and the composition may really crystallise or unmix.", "cell": "Number 4 of 4. One cell's values scatter about the glass's.", "atoms_in_the_cell": {"Al": 8, "B": 16, "Fe": 69, "Mo": 10}, "structure": {"method": "A learned potential's quench, relaxed in r²SCAN by VASP.", "cubic_cell_side_angstrom": 10.575, "positions_angstrom": {"Al": [[10.53, 0.38, 8.2], [5.63, 3.16, 1.52], [10.56, 6.5, 5.25], [2.2, 4.27, 8.51], [5.23, 9.66, 0.64], [2.98, 0.53, 3.62], [2.77, 3.22, 2.09], [9.85, 8.14, 9.57]], "B": [[3.49, 6.24, 8.77], [2.74, 0.6, 0.33], [8.66, 3.39, 2.62], [1.92, 7.65, 0.98], [6.6, 7.3, 7.37], [0.16, 5.71, 2.87], [9.38, 10.2, 6.52], [5.71, 6.85, 3.5], [7.17, 1.74, 5.98], [5.25, 2.68, 8.71], [6.13, 10.1, 9.11], [7.02, 9.32, 1.87], [7.41, 6.69, 2.75], [10.4, 2.28, 0.17], [6.09, 9.63, 5.45], [2.83, 8.83, 3.73]], "Fe": [[7.08, 2.63, 7.81], [5.39, 8.97, 7.61], [1.79, 8.35, 5.53], [4.55, 2.86, 3.87], [1.24, 3.96, 0.09], [7.46, 2.31, 3.97], [5.57, 0.86, 4.65], [8.33, 7.87, 1.05], [9.69, 4.17, 4.27], [9.09, 4.03, 0.13], [3.54, 2.16, 7.94], [7.88, 0.13, 7.96], [1.37, 7.48, 3.06], [7.82, 8.75, 6.48], [7.92, 6.43, 4.92], [8.06, 0.08, 4.94], [0.16, 3.69, 2.12], [3.91, 9.51, 5.65], [0.75, 9.79, 3.38], [1.58, 9.55, 9.86], [7.7, 10.09, 0.1], [7.91, 4.05, 5.8], [5.51, 0.74, 7.2], [10.54, 6.28, 0.74], [3.02, 8.26, 8.03], [10.56, 3.03, 8.73], [5.85, 7.65, 5.43], [1.63, 1.58, 9.55], [2.04, 5.6, 1.7], [3.69, 7.36, 2.2], [6.57, 0.7, 2.31], [9.52, 7.46, 3.09], [3.92, 10.48, 9.37], [2.42, 10.49, 7.48], [7.37, 8.39, 9.02], [6.75, 5.32, 7.37], [8.93, 6.73, 7.35], [9.72, 1.66, 3.56], [6.64, 3.99, 9.7], [9.92, 0.1, 10.57], [1.73, 5.07, 4.05], [3.67, 2.62, 10.31], [4.42, 6.68, 6.96], [8.23, 6.14, 9.82], [0.32, 4.36, 6.51], [2.7, 9.51, 1.63], [9.01, 10.11, 2.47], [1.42, 2.23, 7.02], [10.53, 5.56, 8.83], [5.51, 3.02, 6.06], [8.63, 1.92, 9.42], [4.64, 4.44, 8.04], [5.94, 7.48, 1.42], [9.71, 8.78, 5.0], [5.43, 5.29, 5.28], [3.44, 1.49, 5.75], [0.19, 8.82, 1.28], [7.4, 8.6, 3.75], [4.29, 5.13, 2.94], [1.7, 6.81, 9.68], [3.52, 6.87, 4.61], [8.84, 5.4, 2.11], [6.71, 5.39, 1.03], [4.25, 1.08, 1.61], [3.73, 7.9, 10.36], [1.82, 6.32, 7.02], [8.71, 4.25, 8.13], [8.68, 1.78, 1.36], [0.34, 8.48, 7.37]], "Mo": [[1.38, 2.6, 4.51], [9.39, 2.04, 6.34], [1.07, 1.17, 1.64], [6.16, 1.38, 10.15], [3.96, 5.15, 0.17], [0.75, 0.25, 5.55], [6.84, 4.56, 3.46], [5.66, 6.59, 9.33], [3.1, 4.19, 5.95], [4.99, 9.23, 3.3]]}}, "density": {"method": "The volume that VASP's r²SCAN gave after the learned potential's quench.", "known_error": "Against 31 measured amorphous metals it was 3% high on average, and its root-mean-square error in a change was 9%.", "g_per_cm3": 7.3}}